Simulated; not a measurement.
{"title": "The residual resistivity of Ru2Al3 (Os2Al3 type) with Al on sites of Ru, 12.0 for each 100 of all its sites, which is 30% of its Ru sites", "composition, at.%": {"Al": 72.0, "Ru": 28.0}, "the perfect crystal": "Ru2Al3 (Os2Al3 type), I4/mmm (139)", "series": ["The residual resistivity of Ru2Al3 (Os2Al3 type) with Al on sites of Ru", "The residual resistivity of Ru2Al3 (Os2Al3 type) with defects, about 12 for each 100 of all the crystal's sites", "The residual resistivity of aluminides with Al on sites of the other element, about 12 for each 100 of all the crystal's sites"], "method": "The Kubo–Greenwood formula, summed by our own script on the levels and velocities of plane-wave PAW DFT in VASP 6.6.1, in r²SCAN, PBEsol and LDA, all on structures that PBEsol relaxed at 400 eV on 2×2×2 k-points. Each method has one self-consistent run on each cell, on 8 other inequivalent k-points, at 400 eV, with a Gaussian smearing of 0.1 eV and the PBE PAW datasets Al and Ru. The runs have no spin, and no moments were tried. A periodic cell conducts perfectly by itself, so each one's conductivity, as a mean over directions, was summed with an added scattering rate η of 0.1 to 0.5 eV (a Lorentzian's half width), and fitted to 1/(ρ + aη) + cη. The result is the cells' mean ρ, and the extrapolation is our own. The atoms are at rest, so it leaves out phonons, as well as grain boundaries, surfaces, spin–orbit coupling and localisation beyond the cell.", "structures found by": "Three supercells of different shapes each had 120 Al and 80 Ru sites. In each, 24 random Ru atoms were replaced by Al. Each cell was shaken and relaxed on the learned potential PET-MAD, and PBEsol then relaxed its atoms and its cell. The disorder is frozen in, and wasn't annealed. We didn't calculate whether the crystal would hold so much, or would hold it in this form, so a real film may instead have other defects, clusters or a second phase.", "our tests": "We compared about 680 of our results with about 3 defects for each 100 sites, in PBEsol, with the dilute limit by another method and program, which they needn't match exactly. In hosts with ample carriers, about 530 defects with no spin gave a median of 0.99 times that limit, with four fifths between 0.78 and 1.22 times, and all between 0.3 and 2.5. Another 70 weak scatterers, whose limit is under 5 µΩ·cm, gave 0.8 to 2.3 times, and 34 that were run with spin 0.2 to 1.9. In semimetals and other hosts with few carriers, 46 gave 0.1 to 3.3 times. That leaves out the cases that we call unresolved and ten whose guests lay in another place, and no larger amount was compared. The functionals share these errors, so their spread is no bound on them.", "lab check": "This method narrowly passed its lab check on crystals. r²SCAN (or PBEsol, for three with moments) was off by a factor of 1.32 on average, where our limit for passing is 1.35, against the measured residual resistivities of 21 crystals with 2 to 26% of vacancies or solutes. It gave 0.6 to 1.3 times the measured value, but 3.5 times for one nitride whose perfect crystal is unstable. It put in the right order all ten pairs that differ only in amount, and whose measured values differ by over 20%. None had interstitials or exchanged atoms, and none was of NiAl, TiN, Ru, Mo, Rh or Ir.", "doubts": ["Some of these results are doubtful; see the notes after them."], "results": {"r²SCAN": {"the residual resistivity, in µΩ·cm": 354, "the same from each cell alone, µΩ·cm": [356, 375, 330], "the same from η of 0.2 to 0.6 eV, µΩ·cm": 355, "the same for the perfect crystal, which should give zero, µΩ·cm": 1.3, "states at the Fermi level, per eV and atom": 0.23, "the perfect crystal's states there": 0.24}, "PBEsol": {"the residual resistivity, in µΩ·cm": 327, "the same from each cell alone, µΩ·cm": [326, 356, 300], "the same from η of 0.2 to 0.6 eV, µΩ·cm": 325, "the same for the perfect crystal, which should give zero, µΩ·cm": 1.5, "states at the Fermi level, per eV and atom": 0.25, "the perfect crystal's states there": 0.26}, "LDA": {"the residual resistivity, in µΩ·cm": 322, "the same from each cell alone, µΩ·cm": [321, 351, 294], "the same from η of 0.2 to 0.6 eV, µΩ·cm": 320, "the same for the perfect crystal, which should give zero, µΩ·cm": 1.5, "states at the Fermi level, per eV and atom": 0.25, "the perfect crystal's states there": 0.26}}, "the methods' range, as % of their mean": 10, "the resistivity over the number of defects for each 100 of all the sites, µΩ·cm": {"r²SCAN": 30, "PBEsol": 27, "LDA": 27}, "each element's rough share of the states at the Fermi level within the atoms' spheres, in r²SCAN, %": {"Al": 18, "Ru": 82}, "the relaxed cells, in PBEsol": {"density, g/cm³": 5.61, "the perfect crystal's density, g/cm³": 6.97, "swelling over the perfect crystal with as many sites, % by volume (unsure by 0.5 points or more)": 4.8, "the largest principal strain of any cell against the perfect crystal, at equal volumes, % (unsure by up to 2 points)": 2.0, "rms move of the atoms from their sites, Å": 0.2, "shortest and typical distance from an atom of the first element to the nearest of the second, Å": {"Ru–Ru": [2.99, 3.09], "Ru–Al": [2.45, 2.52], "Al–Al": [2.52, 2.64]}}, "the first cell": {"vectors, Å": [[12.699, -6.334, 0.012], [-6.299, -12.567, -0.021], [-0.021, -0.014, -14.179]], "atoms, Å": [["Al", 4.97, -17.31, -7.03], ["Al", 4.77, -17.3, -9.84], ["Al", 4.74, -17.25, -4.42], ["Al", 4.93, -17.13, -1.4], ["Al", -1.64, -14.13, -7.1], ["Al", -1.63, -14.12, -9.84], ["Al", -1.55, -14.1, -4.32], ["Al", -1.55, -14.0, -12.81], ["Al", 1.22, -14.24, -7.16], ["Al", 1.54, -14.14, -9.86], ["Al", 1.46, -14.28, -4.25], ["Al", 1.63, -14.04, -12.81], ["Al", 3.21, -15.68, -0.01], ["Al", 3.18, -15.66, -2.81], ["Al", 3.28, -15.69, -11.47], ["Al", 3.33, -15.5, -8.36], ["Al", 5.07, -14.15, -7.01], ["Al", 4.89, -14.06, -9.86], ["Al", 4.87, -14.16, -4.32], ["Al", 6.52, -15.6, -14.12], ["Al", 6.5, -15.65, -2.87], ["Al", 6.31, -15.76, -11.41], ["Al", 7.96, -14.44, -7.04], ["Al", 7.89, -14.3, -9.91], ["Al", 8.06, -14.15, -4.4], ["Al", -4.7, -11.01, -7.1], ["Al", -4.78, -10.96, -9.87], ["Al", -4.7, -11.0, -4.33], ["Al", -3.44, -12.53, -14.17], ["Al", -3.23, -12.65, -2.78], ["Al", -3.22, -12.46, -11.39], ["Al", -1.57, -11.1, -7.09], ["Al", -1.58, -10.99, -9.82], ["Al", -1.58, -11.08, -4.35], ["Al", -1.72, -11.02, -1.38], ["Al", 0.18, -12.41, -0.11], ["Al", 0.06, -12.59, -2.76], ["Al", 0.0, -12.46, -11.35], ["Al", 1.51, -10.99, -7.12], ["Al", 1.64, -11.07, -9.83], ["Al", 1.65, -11.1, -4.32], ["Al", 3.43, -12.52, -0.06], ["Al", 3.24, -12.7, -2.7], ["Al", 3.27, -12.6, -11.4], ["Al", 2.98, -12.91, -5.82], ["Al", 4.48, -11.09, -7.09], ["Al", 4.65, -11.07, -9.84], ["Al", 4.67, -11.27, -4.36], ["Al", 6.45, -12.67, -0.02], ["Al", 6.47, -12.61, -2.8], ["Al", 6.39, -12.6, -11.43], ["Al", 6.45, -12.44, -8.44], ["Al", 8.27, -11.08, -7.11], ["Al", 8.22, -11.04, -9.81], ["Al", 8.31, -11.23, -4.37], ["Al", -3.29, -9.36, -14.14], ["Al", -3.22, -9.41, -2.82], ["Al", -3.17, -9.5, -11.43], ["Al", -1.5, -8.28, -7.02], ["Al", -1.5, -8.12, -9.99], ["Al", -1.51, -8.05, -4.31], ["Al", -0.01, -9.55, -14.13], ["Al", 0.04, -9.62, -2.82], ["Al", 0.09, -9.53, -11.47], ["Al", 1.72, -8.0, -7.07], ["Al", 1.64, -7.92, -9.9], ["Al", 1.53, -7.83, -4.39], ["Al", 1.49, -7.92, -1.41], ["Al", 3.16, -9.67, -14.17], ["Al", 3.21, -9.54, -2.92], ["Al", 3.13, -9.5, -11.42], ["Al", 4.66, -7.95, -7.06], ["Al", 4.88, -8.09, -9.75], ["Al", 4.91, -7.95, -4.41], ["Al", 5.16, -8.23, -12.77], ["Al", 5.03, -8.24, -1.53], ["Al", 6.66, -9.9, -0.03], ["Al", 6.62, -9.75, -2.94], ["Al", 6.51, -9.76, -11.24], ["Al", 6.38, -9.82, -5.76], ["Al", 7.48, -7.8, -7.15], ["Al", 7.68, -7.85, -9.87], ["Al", 7.65, -7.66, -4.35], ["Al", 7.79, -7.66, -1.36], ["Al", 9.35, -9.45, -14.07], ["Al", 9.37, -9.23, -2.79], ["Al", 9.49, -9.3, -11.41], ["Al", 9.32, -9.01, -5.81], ["Al", 11.37, -7.87, -7.07], ["Al", 11.21, -7.96, -9.83], ["Al", 11.22, -7.92, -4.36], ["Al", 11.22, -7.92, -1.35], ["Al", -3.22, -6.47, -14.13], ["Al", -2.99, -6.47, -2.8], ["Al", -3.05, -6.34, -11.42], ["Al", -3.01, -6.59, -8.48], ["Al", -1.76, -4.36, -7.14], ["Al", -1.68, -4.48, -9.82], ["Al", -1.72, -4.47, -4.45], ["Al", -1.76, -4.59, -1.34], ["Al", -0.24, -6.41, -14.15], ["Al", -0.14, -6.23, -2.78], ["Al", -0.16, -6.31, -11.4], ["Al", -0.2, -6.16, -5.8], ["Al", -0.08, -6.34, -8.54], ["Al", 1.87, -4.85, -7.02], ["Al", 1.75, -4.97, -9.98], ["Al", 1.68, -4.8, -4.33], ["Al", 1.7, -5.08, -12.76], ["Al", 1.8, -4.92, -1.37], ["Al", 3.48, -6.76, -14.17], ["Al", 3.37, -6.51, -2.84], ["Al", 3.44, -6.69, -11.4], ["Al", 4.58, -4.51, -7.03], ["Al", 4.51, -4.59, -9.98], ["Al", 4.63, -4.64, -4.34], ["Al", 4.49, -4.61, -12.77], ["Al", 6.34, -6.03, -14.12], ["Al", 6.14, -6.04, -2.75], ["Al", 6.34, -6.18, -11.39], ["Al", 6.11, -6.0, -8.5], ["Al", 7.87, -4.58, -6.99], ["Al", 8.08, -4.61, -9.85], ["Al", 7.92, -4.7, -4.3], ["Al", 9.46, -6.18, -14.1], ["Al", 9.61, -6.26, -2.82], ["Al", 9.51, -6.34, -11.46], ["Al", 9.53, -6.46, -8.4], ["Al", 0.11, -3.18, -14.06], ["Al", 0.11, -3.28, -2.81], ["Al", -0.04, -3.19, -11.47], ["Al", 0.32, -3.25, -8.45], ["Al", 1.67, -1.4, -7.04], ["Al", 1.51, -1.38, -9.89], ["Al", 1.53, -1.58, -4.32], ["Al", 2.96, -2.87, -0.01], ["Al", 3.16, -2.99, -2.74], ["Al", 2.92, -2.97, -11.38], ["Al", 0.15, -15.77, -0.07], ["Al", 6.22, -3.19, -2.67], ["Al", 0.07, -15.74, -11.39], ["Al", -6.22, -12.46, -14.12], ["Al", 6.4, -18.81, -2.86], ["Al", 6.27, -18.82, -11.42], ["Ru", 4.79, -17.27, -12.81], ["Ru", -1.54, -14.1, -1.34], ["Ru", 1.63, -14.18, -1.43], ["Ru", 3.19, -15.63, -5.67], ["Ru", 4.8, -14.15, -12.69], ["Ru", 4.86, -14.22, -1.53], ["Ru", 6.4, -15.75, -5.55], ["Ru", 6.32, -15.77, -8.6], ["Ru", 7.97, -14.17, -12.58], ["Ru", 8.01, -14.18, -1.53], ["Ru", -4.78, -10.94, -12.67], ["Ru", -4.78, -10.95, -1.56], ["Ru", -3.15, -12.58, -5.55], ["Ru", -3.18, -12.55, -8.62], ["Ru", -1.58, -11.1, -12.79], ["Ru", 0.06, -12.62, -5.55], ["Ru", -0.03, -12.6, -8.63], ["Ru", 1.65, -11.1, -12.69], ["Ru", 1.75, -11.04, -1.56], ["Ru", 3.11, -12.73, -8.51], ["Ru", 4.83, -10.98, -12.65], ["Ru", 4.91, -10.96, -1.57], ["Ru", 6.58, -12.51, -5.67], ["Ru", 8.05, -11.12, -12.59], ["Ru", 8.24, -11.15, -1.57], ["Ru", -3.13, -9.51, -5.57], ["Ru", -3.17, -9.41, -8.63], ["Ru", -1.58, -7.95, -12.67], ["Ru", -1.5, -8.02, -1.54], ["Ru", 0.08, -9.54, -5.54], ["Ru", 0.08, -9.43, -8.61], ["Ru", 1.55, -7.82, -12.81], ["Ru", 3.21, -9.46, -5.51], ["Ru", 3.18, -9.5, -8.58], ["Ru", 6.36, -9.76, -8.5], ["Ru", 7.75, -7.9, -12.77], ["Ru", 9.34, -9.14, -8.51], ["Ru", 11.04, -7.86, -12.84], ["Ru", -2.9, -6.43, -5.8], ["Ru", -1.61, -4.69, -12.79], ["Ru", 3.24, -6.36, -5.55], ["Ru", 3.31, -6.37, -8.63], ["Ru", 4.45, -4.69, -1.26], ["Ru", 6.25, -6.13, -5.69], ["Ru", 7.95, -4.69, -12.64], ["Ru", 7.96, -4.79, -1.53], ["Ru", 9.49, -6.37, -5.64], ["Ru", 0.11, -3.24, -5.71], ["Ru", 1.43, -1.48, -12.63], ["Ru", 1.38, -1.54, -1.49], ["Ru", 3.13, -3.09, -5.55], ["Ru", 2.97, -3.13, -8.65], ["Ru", 6.25, -3.15, -5.56], ["Ru", 6.22, -3.25, -8.69], ["Ru", 6.39, -18.88, -5.56], ["Ru", 6.34, -18.85, -8.61]]}, "notes_on_the_results": {"doubts": ["Above about 300 µΩ·cm, localisation and the functionals' too small gaps matter, so the true value may be far higher."]}, "run_times": ["relaxations with the learned potential PET-MAD, and not DFT, 4 runs (200 atoms): 22 to 59 s each on 4 vCPUs (AMD EPYC, Intel Xeon).", "PBEsol relaxation, in VASP, 4 runs (200 atoms): 386 to 1,340 s each on 32 vCPUs (AMD EPYC, Intel Xeon).", "r²SCAN single point with optical matrix elements, in VASP, 6 runs (200 atoms): 910 to 12,105 s each on 32 vCPUs (AMD EPYC, Intel Xeon).", "PBEsol single point with optical matrix elements, in VASP, 6 runs (200 atoms): 655 to 1,233 s each on 32 vCPUs (AMD EPYC, Intel Xeon).", "LDA single point with optical matrix elements, in VASP, 6 runs (200 atoms): 733 to 1,276 s each on 32 vCPUs (AMD EPYC)."]}